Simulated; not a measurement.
{"formula": "Mo2N", "space_group": "I4_1/amd", "property": "relaxed structure and ground state", "method": {"name": "HSEsol", "program": "dft", "in_general": "The crystal is relaxed with density functional theory in a plane-wave PAW code, using HSEsol, a hybrid of PBEsol with a quarter of exact exchange at short range, with spin. DFT starts from a learned potential's guess (PET-MAD or PET-OMat) where that lies near the starting structure, and from the starting structure too where the guess goes far. A few collinear magnetic orders are tried wherever a moment survives, and the relaxation keeps the starting symmetry unless such an order lowers it. All this is at 0 K, for perfectly ordered crystals, without zero-point energy, spin–orbit coupling, a Hubbard U or long-range dispersion forces. Here r²SCAN relaxes each crystal first and searches its magnetic orders. HSEsol then relaxes it again on a coarser k-mesh, and its energy is corrected to the usual mesh by the change that r²SCAN shows between the two. In HSE06, where we tested it, that leaves an error of about 2 meV per atom in an insulator, and up to 20 in a metal. Where both functionals give a crystal no moments and a gap of over 0.15 eV, and r²SCAN shows that the coarser mesh displaces its structure, that is corrected in the same way.", "caveats": ["HSEsol keeps HSE06's screening length, which HSE06's authors chose partly by its agreement with 13 solids' measured band gaps."]}, "notes": ["HSEsol began from r²SCAN's result, and ran on a coarser k-mesh. Its energy is corrected to the usual mesh by the change that r²SCAN shows between the two, which in a metal leaves it uncertain by 5 to 20 meV per atom."], "values": {"volume_Å3_per_atom": 11.54, "density_g_per_cm3": 9.87, "formation_energy_eV_per_atom": -0.347, "band_gap_eV": 0.0, "magnetic_order": "none"}, "structure": {"origin_choice": 2, "cell": {"a": 4.18, "c": 7.927}, "sites": [["Mo", "8e", 0, 0.25, 0.135], ["N", "4a", 0, 0.75, 0.125]], "relaxed_in": "HSEsol", "starting_structure": "a measured one from the Crystallography Open Database", "before_relaxation": {"space_group": "I4_1/amd", "origin_choice": 2, "cell": {"a": 4.2, "c": 8}, "sites": [["Mo", "8e", 0, 0.25, 0.133], ["N", "4a", 0, 0.75, 0.125]]}}, "measured": ["Measured at an unlisted temperature: a = 4.200 Å and c = 8.000 Å (Monatshefte für Chemie 101, 127, 1970; COD 1541975). The relaxed volume is 1.9% smaller. In the measured cell, the relaxed fractional coordinates put every atom within 0.02 Å of its measured place."], "notes_on_the_results": {"notes": ["Relaxed Mo₂N: space group I4_1/amd, 6 atoms in the primitive cell, 11.54 Å³ per atom, 9.87 g/cm³", "Neighbours: Mo has 3 N (1 at 2.06 and 2 at 2.09 Å) and 12 Mo at 2.77 to 2.99 Å. N has 6 Mo (2 at 2.06 and 4 at 2.09 Å) [NMo₆ octahedron].", "Formation energy: −0.347 eV per atom, from bcc Mo (space group Im-3m) and N₂ molecules.", "Magnetism: no moments. No lower state with moments came from a search in r²SCAN, or from a start with high spins in HSEsol.", "r²SCAN had relaxed the crystal to 11.96 Å³ per atom.", "Band gap (HSEsol): none, so it is a metal."]}, "run_times": {"this_calculation": ["r²SCAN single point, 14 runs: from 3 s (6 atoms, 432 k-points, light settings) to 18 s (6 atoms, 432 k-points, spin-polarised, light settings) on 4 vCPUs, summing to 1.9 min.", "r²SCAN relaxation, 2 runs (6 atoms): 9 s (600 k-points, 5 steps) and 13 s (1,152 k-points, 4 steps) on 4 vCPUs (Intel Xeon).", "HSEsol single point, 4 runs (6 atoms, 6×6×6 k-mesh): from 13 s to 51 s (spin-polarised) on 16 vCPUs, summing to 2.0 min.", "PBEsol+U single point, 3 runs (6 atoms, 32 k-points, spin-polarised): 1 to 4 s each on 4 vCPUs (AMD EPYC), summing to 7 s.", "PBEsol+U search for the lowest filling of the orbitals (6 atoms, 32 k-points, spin-polarised, light settings): 43 s on 4 vCPUs (AMD EPYC).", "HSEsol relaxation (6 atoms, 6×6×6 k-mesh, 8 steps): 72 s on 16 vCPUs (AMD EPYC).", "Together these used 64 vCPU-minutes."]}}